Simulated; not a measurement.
{"formula": "Rb2AgIrCl6", "space_group": "Fm-3m", "property": "phonon spectrum", "method": {"name": "harmonic phonons by finite displacements in r²SCAN+rVV10", "program": "Our DFT code for the forces and phonopy 4.13 for the interpolation, with our own scripts for the force constants and sums", "known_error": "In our tests of r²SCAN, 11 of 136 crystals with a measured structure had an imaginary mode, and in 7 crystals whose lowest mode was at 20i to 73i cm⁻¹, VASP's lay within 9 cm⁻¹ of it."}, "notes": ["The force constants are from frozen waves at 6 distinct wavevectors, on a superlattice that is at least 19 Å across.", "The LO–TO splitting is from Born charges and ε∞ found by perturbation theory in our DFT code with r²SCAN.", "The zone's boundary is listed only where a wave doubles the cell.", "The dispersion's lines are in the reciprocal axes of the conventional cell, and run from Γ up to the wave that doubles the primitive cell. A point with * is interpolated, which is least sure for the lowest branches, and can make a real mode imaginary. At ζ = 0 the longitudinal modes have their shift for that direction.", "A negative frequency is an imaginary one.", "The values leave out spin–orbit coupling.", "The remaining notes are on the crystal's structure and ground state.", "r²SCAN+rVV10 puts Cu's and Ag's filled d levels too high, so such a compound's gap is typically 1 to 2 eV too narrow, and can close.", "With spin–orbit coupling a gap in r²SCAN+rVV10 is usually too narrow, so it needn't be nearer the real one than the gap without."], "caution": "Some of these results are doubtful; see the notes after them.", "structure": {"cell": {"a": 9.998}, "sites": [["Rb", "8c", 0.25, 0.25, 0.25], ["Ag", "4a", 0, 0, 0], ["Ir", "4b", 0.5, 0.5, 0.5], ["Cl", "24e", 0.2639, 0, 0]], "relaxed_in": "r²SCAN+rVV10", "starting_structure": "a calculated one from the Alexandria database"}, "values": {"has_imaginary_modes": true, "most_imaginary_frequency_cm-1": -32, "most_imaginary_at": "Γ", "highest_frequency_cm-1": 345, "optical_frequencies_at_gamma_cm-1": [-32, -32, -32, 59, 59, 59, 59, 59, 59, 96, 96, 96, 117, 117, 117, 142, 142, 142, 160, 160, 160, 302, 302, 306, 306, 306, 345], "frequencies_at_zone_boundary_cm-1": {"X": [-29, 42, 42, 42, 42, 56, 56, 63, 63, 68, 68, 79, 100, 100, 106, 118, 121, 121, 127, 127, 145, 156, 156, 158, 298, 302, 302, 302, 319, 333], "L": [30, 30, 31, 42, 42, 61, 61, 64, 64, 68, 68, 83, 88, 88, 95, 109, 123, 123, 134, 134, 140, 149, 149, 162, 275, 275, 317, 317, 334, 336]}, "dispersion_cm-1": {"(ζ, 0, 0)": {"ζ = 0": [-32, -32, -32, 0, 0, 0, 59, 59, 59, 59, 59, 65, 96, 96, 108, 117, 117, 117, 142, 142, 142, 160, 160, 160, 302, 302, 306, 306, 325, 345], "ζ = 1/2": [-31, 26, 26, 27, 27, 52, 58, 61, 61, 62, 62, 86, 93, 98, 98, 117, 117, 118, 136, 136, 144, 155, 158, 158, 297, 302, 304, 304, 323, 340], "ζ = 1": [-29, 42, 42, 42, 42, 56, 56, 63, 63, 68, 68, 79, 100, 100, 106, 118, 121, 121, 127, 127, 145, 156, 156, 158, 298, 302, 302, 302, 319, 333]}, "(ζ, ζ, 0)": {"ζ = 0": [-32, -32, -32, 0, 0, 0, 59, 59, 59, 59, 59, 65, 96, 96, 108, 117, 117, 117, 142, 142, 142, 160, 160, 160, 302, 302, 306, 306, 325, 345], "ζ = 1/2": [27, 28, 30, 37, 45, 58, 58, 60, 64, 65, 69, 80, 88, 93, 100, 115, 117, 123, 136, 136, 138, 149, 158, 158, 275, 301, 301, 317, 328, 337], "ζ = 1": [-29, 42, 42, 42, 42, 56, 56, 63, 63, 68, 68, 79, 100, 100, 106, 118, 121, 121, 127, 127, 145, 156, 156, 158, 298, 302, 302, 302, 319, 333]}, "(ζ, ζ, ζ)": {"ζ = 0": [-32, -32, -32, 0, 0, 0, 59, 59, 59, 59, 59, 65, 96, 96, 108, 117, 117, 117, 142, 142, 142, 160, 160, 160, 302, 302, 306, 306, 325, 345], "ζ = 1/4*": [-10, -8, -8, 28, 28, 47, 59, 59, 61, 65, 65, 69, 92, 92, 105, 114, 119, 119, 139, 139, 141, 155, 155, 161, 289, 289, 312, 312, 328, 342], "ζ = 1/2": [30, 30, 31, 42, 42, 61, 61, 64, 64, 68, 68, 83, 88, 88, 95, 109, 123, 123, 134, 134, 140, 149, 149, 162, 275, 275, 317, 317, 334, 336]}}, "density_of_states": {"bin_width_cm-1": 20, "percent_of_modes": [2, 8, 12, 16, 8, 8, 12, 11, 1, 0, 0, 0, 0, 1, 5, 7, 6, 1], "percent_imaginary": 2.0}, "mean_frequency_cm-1": null, "zero_point_energy_meV_per_atom": null, "vibrational_entropy_J_per_K_mol_atoms": null, "isochoric_heat_capacity_J_per_K_mol_atoms": null}, "ground_state": {"method": "r²SCAN+rVV10", "program": "our DFT code", "energy_above_hull_meV_per_atom": 0, "magnetic_order": "none"}, "notes_on_the_results": {"notes": ["There are imaginary modes at 3 of the 6 wavevectors that were calculated. The lowest calculated mode is 32i cm⁻¹ at Γ. It has 100% of its kinetic energy on Cl. Cl moves furthest. So the crystal would distort at 0 K, unless zero-point motion prevents it. Heat can make such a structure stable, which harmonic phonons can't show.", "The optical frequencies at Γ are without the shift of the longitudinal modes, which takes none above the highest.", "The sums over the modes don't count as values, since they need every mode to be real. With every imaginary mode, which is 2.0% of all, taken as a real one of the same size, the sums over the zone give a mean frequency of 133 cm⁻¹, a zero-point energy of 24.7 meV per atom, and at 298 K an entropy of 43.5 and a heat capacity of 23.7 J/(K·mol of atoms). The lowest gap in the spectrum runs from 162 to 274 cm⁻¹."]}, "run_times": {"this_property": ["Our DFT code, r²SCAN+rVV10 single point (10 atoms, 128 k-points): 10 s on 4 vCPUs (Intel Xeon).", "Our DFT code, r²SCAN+rVV10 single point, 24 runs: from 8 s (10 atoms, 128 k-points) to 44 s (40 atoms, 32 k-points) on 16 vCPUs (AMD EPYC), summing to 11 min.", "Our DFT code, r²SCAN DFPT permittivity and Born charges with their ground state (10 atoms, 5×5×5 k-mesh, further k-points of its own for the field's response): 16 s on 16 vCPUs (AMD EPYC).", "phonopy, phonon spectrum and thermal properties from given force constants (10 atoms): 2 s on 4 vCPUs (AMD EPYC).", "phonopy, phonon density of states from given force constants (10 atoms): 3 s on 4 vCPUs (AMD EPYC).", "phonopy, phonon dispersion from given force constants (10 atoms): 2 s on 4 vCPUs (AMD EPYC).", "Together these used 2.9 vCPU-hours."]}}